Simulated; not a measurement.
{"formula": "Pd3Pt2Sb2", "space_group": "C2/m", "property": "optical response and colour of a metal", "method": {"name": "r²SCAN", "program": "dft", "known_error": "In our tests on 21 metals, its reflectance near 633 nm missed the measured one by 4 percentage points in the median, but by 19 to 28 in copper, TiN and AuAl₂, and in an earlier test by 38 in VN."}, "notes": ["The spectrum is that of independent particles, without local fields or spin–orbit coupling. The free electrons' damping isn't calculated, but taken as 0.1 eV. The transitions between bands are smeared by 0.1 eV, and their lifetimes, which would smooth peaks and dips, are left out.", "A reflectance is a flat surface's at normal incidence, and the colour is that of its mirror reflection in daylight. They and ε are means over polarisations. The film is free-standing and has that mean ε, and the sunlight is AM1.5G. The sphere is far smaller than the wavelength, and a value for a range is a mean over photon energy.", "The lowest plasmon is taken as the first energy at which ε₁ rises through zero with an ε₂ under 2, or under 5 if that zero is sharp. The strongest peak of energy loss can lie far higher. Over 8 eV ε₁ often grazes zero, so the plasmon can be many eV wide, and another zero could have counted. Its energy hasn't been tested against measurement."], "values": {"unscreened_plasma_energy_of_free_electrons_eV": 4.93, "least_unscreened_plasma_energy_over_polarisations_eV": 3.98, "polarisation_of_plasmon_and_onset": "in the direction in which the crystal conducts best", "lowest_plasmon_eV": 13.98, "interband_onset_eV": null, "reflectance_percent": {"450 nm": 52, "550 nm": 55, "633 nm": 56, "650 nm": 57}, "permittivity_at_633_nm": {"ε1": -3.8, "ε2": 17}, "interband_ε2": {"0.5 eV": 63, "0.75 eV": 49, "1 eV": 35, "1.25 eV": 26, "1.5 eV": 21, "2 eV": 16, "3 eV": 11, "5 eV": 7.6}, "plasmonic_quality_−ε1/ε2_at_633_nm": 0.23, "colour_CIELAB": {"L*": 79, "a*": -1, "b*": 2, "C*": 3}, "sunlight_absorbed_by_an_opaque_piece_percent": 39, "daylight_through_a_10_nm_film_percent": 26, "width_of_hyperbolic_range_eV": 0.0, "absorption_of_a_small_sphere_in_water_um2_per_um3": {"400 to 700 nm": 18, "700 to 1350 nm": 5.3}, "mean_interband_ε2_from_800_to_2500_nm": 37}, "structure": {"cell": {"a": 8.718, "b": 3.897, "c": 8.276, "beta": 118.21}, "sites": [["Pd", "2a", 0, 0, 0], ["Pd", "4i", 0.2725, 0, 0.3893], ["Pt", "4i", 0.2294, 0, 0.8572], ["Sb", "4i", 0.4884, 0, 0.7448]], "relaxed_in": "r²SCAN", "starting_structure": "a calculated one from the Alexandria database"}, "ground_state": {"method": "r²SCAN", "program": "dft", "energy_above_hull_meV_per_atom": 60, "magnetic_order": "none"}, "notes_on_the_results": {"notes": ["The free electrons' plasma energy is 4.93 eV (6.0 at 16° from a, 4.6 along b and 4.0 at 12° from c). The plasmon is given for light polarised in the direction in which the crystal conducts best. With the transitions between bands, the lowest plasmon lies at 13.98 eV, where that polarisation's ε₁ rises through zero and ε₂, with the free electrons' part, is 1.9.", "For light polarised in the direction in which the crystal conducts best, the ε₂ of the transitions between bands is already over 1 at 0.3 eV, the lowest energy that is looked at, so no onset is given. A clear window, in which it stays under 1 just above the plasmon, is looked for only where the plasmon lies under 5 eV.", "At 633 nm, by axis, ε is −8.3 + 17i at 18° from a, −3.8 + 18i along b and 0.78 + 15i at 10° from c. Depending on the polarisation, the reflectance runs from 48 to 62%, a contrast of 14 points.", "The absorption of a small sphere of it in water has no strong, clear peak between 0.5 and 5 eV, but rises to 58 μm² per μm³ by 5 eV. The sphere's plasmon needs ε₁ near −3.5 and a small ε₂.", "From 3.37 eV to 7.02 eV, ε₁ is negative for one polarisation and positive for another, and that is the widest of several such stretches. But to count as hyperbolic it has to be larger in size than ε₂ in both, and no such range is 0.05 eV wide. Within that stretch it comes nearest at 6.12 eV, where ε is −1.5 + 6.8i at 17° from a and 1.2 + 5.9i at 11° from c."]}, "run_times": {"this_property": ["r²SCAN single point with independent-particle optics (7 atoms, 512 k-points, 123 bands, k·p interpolation between the k-points): 2.3 min on 4 vCPUs (AMD EPYC)."]}}